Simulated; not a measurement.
{"formula": "ZrSnO4", "space_group": "I4_1/a", "property": "effective masses", "method": {"name": "r²SCAN without spin–orbit coupling or phonons, as the bare bands' conductivity masses, averaged over each edge's carriers at 300 K", "program": "The DFT code and BoltzTraP2 26.3.1", "known_error": "We have no test on bands as narrow as its holes', whose masses depend strongly on the functional, and whose real carriers often hop as small polarons, while in our tests the electrons' masses of 12 semiconductors were 8% off HSE06's."}, "notes": ["A carrier's mass is the harmonic mean over directions.", "The distance to the next band is the least at one k-point, among the states within 0.1 eV of the edge.", "The remaining notes are on the crystal's structure and ground state.", "The gap in r²SCAN is typically 20 to 30% too narrow, by our tests."], "caution": "The crystal's structure or ground state is in some doubt; see the notes after the results.", "values": {"electron_mass_mₑ": 0.53, "electron_masses_by_direction_mₑ": {"in the ab plane": 0.49, "along c": 0.66}, "electron_density_of_states_mass_mₑ": 0.52, "effective_density_of_conduction_states_at_300_K_per_cm3": 9.3e+18, "conduction_bottom_at": "Γ", "distance_to_the_next_conduction_band_eV": 1.07, "hole_mass_mₑ": 3.2, "hole_masses_by_direction_mₑ": {"in the ab plane": 5.4, "along c": 1.7}, "hole_density_of_states_mass_mₑ": 6.0, "effective_density_of_valence_states_at_300_K_per_cm3": 3.7e+20, "valence_top_at": "Γ", "distance_to_the_next_valence_band_eV": 0.0}, "structure": {"origin_choice": 2, "cell": {"a": 5.088, "c": 10.625}, "sites": [["Zr", "4a", 0, 0.25, 0.125], ["Sn", "4b", 0, 0.25, 0.625], ["O", "16f", 0.2078, 0.0178, 0.2833]], "relaxed_in": "r²SCAN", "starting_structure": "a calculated one from the Open Quantum Materials Database"}, "ground_state": {"method": "r²SCAN", "program": "dft", "energy_above_hull_meV_per_atom": 82, "magnetic_order": "none"}, "notes_on_the_results": {"notes": ["The remaining notes are on the crystal's structure and ground state.", "Another structure of this formula, one from Alexandria in space group Cmmm, lies 41 meV per atom below the crystal."]}, "run_times": {"this_property": ["r²SCAN single point with band energies (12 atoms, 75 k-points, bands at 67 k-points): 11 s on 4 vCPUs (AMD EPYC).", "r²SCAN single point with band energies, 4 runs (12 atoms, 75 k-points): from 9 s (bands at 281 k-points) to 10 s (bands at 320 k-points) on 16 vCPUs (AMD EPYC), summing to 38 s.", "BoltzTraP2, band interpolation and Boltzmann transport (12 atoms, 5 bands, 583 irreducible k-points): 8 s on 4 vCPUs (Intel Xeon).", "Together these used 11 vCPU-minutes."]}}